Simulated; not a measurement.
{"film": "amorphous In–Ga–Zn oxide (In:Ga:Zn = 5:1:6)", "defect": "one added H", "method": "Plane-wave PAW DFT in VASP 6.6.1, with the potentials In_d, Ga_d_GW, Zn, O and H, at 450 eV, in a periodic amorphous cell of about 72 metal atoms, made self-consistent at the one k-point (¼, ¼, ¼). Each run begins with a rough one in PBEsol, which in a charged cell gives a BRMIX warning, as it starts from neutral atoms. Every run is a single point at a structure that r²SCAN relaxed in our DFT code, in a cell that a learned potential had quenched. A defect's structure is a minimum from a search about one site. It needn't be the lowest there, nor its charge the stable one. The cell has one defect for about 100 O, and a uniform background cancels any charge. Its O are matched to the perfect film's by the least movement, which also names any vacant site, and a distance from the defect is from the nearest of that site and its H. r²SCAN and LAK are meta-GGAs, and HSE06 is a screened hybrid. A quadrupole coupling, as NMR sees it, is C_Q = eQV_zz/h, where V_zz is the largest principal value in size of the electric field gradient at the nucleus, with the atoms at rest and no spin. η is that tensor's asymmetry, from 0 to 1, and near 1 the sign of C_Q means little. Q is 2.85783 for ²H, −25.58 for ¹⁷O, 772 for ¹¹⁵In, 107 for ⁷¹Ga and 122 for ⁶⁷Zn, in mb (Pyykkö, Mol. Phys. 116, 1328, 2018), the last good to 8%. The cores are frozen, so their polarisation is left out. The atoms described are any H, any hydroxyl's O, the nearest metal to any H on metal and, where electrons are trapped, the nearby metal or pair of metals whose spheres gain most s electrons in r²SCAN. Beside an H, those must also match the metals that hold the electrons in our DFT code. If that leaves no O or no metal, the most changed one is added, which is that within 4 Å whose 1s level the defect moves most, up or down. In, Ga and Zn count as bonded to O within 2.65, 2.35 and 2.5 Å, and to H within 2.45, 2.2 and 2.25, and H to O within 1.3.", "film's_making": "The film is modelled by 7 cubic, periodic and stoichiometric cells of 162 atoms, with no surface and no hydrogen of their own. A learned potential cooled each from a melt, at 10 K/ps from 1,900 to 700 K, at no pressure. 1 more of this film's cells was dropped for beginning to crystallise. r²SCAN relaxed the cells to zero pressure, though a cube keeps a shear stress of about 1 GPa, and aged them: it put a vacancy (neutral, and +2) or a proton at each O, or a hydride beside each metal atom, relaxed, undid that and relaxed again, and kept any form that was over 0.04 eV lower with no O–O or metal–metal bond. A wider search can still find lower ones. A sputtered or ALD film isn't made so, and its structure may differ.", "known_errors": "Against PySCF's r²SCAN with all electrons in 11 small molecules, the gradients at In, Ga and Zn were on average 10 to 12% too small with the usual potentials, and 2 to 4% with semicore ones, which free the next s and p shells. With either they were about 4% too small at O, and 3% too large at H. In four cells of amorphous InGaZnO₄, semicore potentials raised In's by 10%, Ga's by 9% and Zn's by 4%. No value here is corrected for that. In five defects' cells with the usual potentials, a cutoff of 600 eV or four k-points moved an element's in r²SCAN by under 1% on average. No larger cell was tried, and no second code has repeated a film.", "lab_check": "Against seven measured couplings of Zn, Ga and O in crystalline oxides and hydroxides, r²SCAN's median miss was 20%, which misses our bar of 15%, LAK's 20% and HSE06's 18%. r²SCAN's were 20 to 26% too small at three Ga, 43% at the one Zn, and up to 17% too large at three O. With semicore potentials, which we tried afterwards, its median miss was 18%. We found none at In or H, or in a film.", "series": "Quadrupole couplings: added H atoms in amorphous In–Ga–Zn oxide (In:Ga:Zn = 5:1:6)", "cell": {"name": "cell 2, site 133", "atoms_with_no_defect": "In30 Ga6 Zn36 O90", "side_Å": 12.76, "film's_density_g/cm³": 6.14}, "charge": "+1", "hydrogen_is": "a hydroxyl", "atoms_within_4_Å_of_the_defect_or_described_below,_by_their_numbers_in_this_cell,_xyz_in_Å": "H 162: 0.00 0.00 0.00; O 96: -0.78 0.10 -0.59; O 149: 1.27 0.02 1.53; Zn 51: -2.52 0.28 0.59; Ga 34: -1.13 1.80 -1.67; Zn 60: 2.15 1.61 -0.69; Zn 37: 0.11 -1.12 2.58; O 125: -1.64 -0.20 2.32; In 7: -1.26 -1.25 -2.29; O 101: 0.74 2.02 -2.03; O 80: 3.03 -0.06 -1.06; O 158: -0.15 -2.80 1.75; Ga 33: 1.53 1.55 2.56; Zn 62: 3.17 -0.52 1.14; O 77: -2.99 1.47 -0.87; O 119: 0.71 -1.29 -3.12; O 133: -2.96 -1.72 0.46; O 122: -1.37 0.69 -3.22; Zn 40: -1.66 -3.15 0.61; O 114: -1.23 -3.13 -1.32; O 135: -0.03 2.50 2.70; Zn 59: 1.49 -3.25 0.92; Ga 32: -1.54 1.51 3.11; In 15: 2.59 -1.80 -2.10; O 83: 2.81 2.13 1.39", "nuclei": [{"nucleus": "²H of atom 162", "is": "a hydroxyl's H", "neighbours_(and_how_many_O_each_metal_has)": "nearest O at 0.984 and 1.99 Å; its O has Ga at 2.05 Å (5 O), Zn at 2.12 Å (5 O), In at 2.22 Å (5 O)", "C_Q_MHz": {"r²SCAN": 0.241, "LAK": 0.241, "HSE06": 0.242}, "η": {"r²SCAN": 0.03, "LAK": 0.03, "HSE06": 0.03}}, {"nucleus": "¹⁷O of atom 96", "is": "a hydroxyl's O", "neighbours_(and_how_many_O_each_metal_has)": "Ga at 2.05 Å (5 O), Zn at 2.12 Å (5 O), In at 2.22 Å (5 O); H at 0.984 Å", "from_the_defect_Å": 0.98, "in_the_perfect_film": "Ga at 1.91 Å (5 O), Zn at 1.94 Å (4 O), In at 2.08 Å (5 O)", "moved_from_there_Å": 0.2, "in_the_perfect_film_in_r²SCAN": {"C_Q_MHz": -3.39, "η": 0.54}, "C_Q_MHz": {"r²SCAN": -5.91, "LAK": -6.08, "HSE06": -5.98}, "η": {"r²SCAN": 0.61, "LAK": 0.6, "HSE06": 0.6}}, {"nucleus": "¹¹⁵In of atom 7", "is": "the most changed metal within 4 Å", "neighbours": "O at 2.12, 2.14, 2.16, 2.16 and 2.22 Å; nearest metal Zn at 3.05 Å", "from_the_defect_Å": 2.89, "in_the_perfect_film": "O at 2.08, 2.15, 2.15, 2.18 and 2.22 Å; nearest metal Ga at 3.02 Å", "moved_from_there_Å": 0.05, "in_the_perfect_film_in_r²SCAN": {"C_Q_MHz": -173, "η": 0.49}, "C_Q_MHz": {"r²SCAN": 245, "LAK": 244, "HSE06": 258}, "η": {"r²SCAN": 0.71, "LAK": 0.7, "HSE06": 0.72}}], "other_atoms_within_4_Å": {"columns": "the atom (and its neighbours), its distance from the defect in Å, C_Q in MHz in the perfect film in r²SCAN, the same here in r²SCAN, LAK and HSE06, and η here in r²SCAN", "rows": ["O 149 (GaZn2) 1.99 4.01 -2.59 -2.56 -2.66 0.86", "Zn 51 (5 O, was 4 O) 2.61 -19.4 -26.7 -27.2 -27.7 0.42", "Ga 34 (5 O) 2.70 -22.7 27.4 27.6 28.4 0.58", "Zn 60 (4 O) 2.77 31.4 30.1 30.7 30.4 0.56", "Zn 37 (4 O) 2.82 14.7 15.4 15.6 15.9 0.33", "O 125 (InGaZn2) 2.85 1.77 2.21 2.08 2.33 0.70", "O 101 (In2GaZn) 2.96 -1.04 -1.04 -0.95 -1.09 0.64", "O 80 (In2Zn2) 3.21 3.15 3.10 2.94 3.27 0.82", "O 158 (Zn4) 3.30 -1.06 -1.14 -1.13 -1.17 0.21", "Ga 33 (4 O) 3.36 -16.0 -17.5 -17.4 -18.0 0.67", "Zn 62 (5 O) 3.40 -14.6 9.1 9.3 9.2 0.86", "O 77 (InGaZn2) 3.45 -2.00 -2.00 -1.96 -2.01 0.81", "O 119 (In4) 3.45 1.36 -1.53 -1.38 -1.69 0.77", "O 133 (In2Zn2) 3.46 -1.55 -1.59 -1.51 -1.61 0.94", "O 122 (In2GaZn) 3.56 -1.28 1.54 1.53 1.54 0.77", "Zn 40 (4 O) 3.61 -16.5 -16.8 -17.1 -17.5 0.83", "O 114 (In2Zn2) 3.62 -2.17 -2.47 -2.31 -2.64 0.79", "O 135 (Ga2Zn) 3.68 4.90 5.08 4.75 5.24 0.17", "Zn 59 (4 O) 3.69 34.2 34.5 35.2 35.2 0.64", "Ga 32 (4 O) 3.78 -23.0 24.2 24.1 25.0 0.93", "In 15 (5 O) 3.79 126 111 110 116 0.86", "O 83 (InGaZn2) 3.79 -1.85 -1.87 -1.81 -1.93 0.21"]}, "run_times": ["r²SCAN ground state, with core levels and field gradients, in VASP, 2 runs (162 to 163 atoms): 488 to 599 s each on 16 vCPUs (AMD EPYC).", "LAK ground state, with core levels and field gradients, in VASP (163 atoms): 751 s on 16 vCPUs (AMD EPYC).", "HSE06 ground state, with core levels and field gradients, in VASP (163 atoms): 3,343 s on 16 vCPUs (AMD EPYC)."]}